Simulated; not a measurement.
{"formula": "BaIrBi3", "space_group": "Pmn2_1", "property": "relaxed structure and formation energy", "method": {"name": "r²SCAN+rVV10", "program": "dft"}, "notes": ["A learned potential took the relaxation's first steps, and DFT finished it. No distortion of lower symmetry was looked for, except any that an order of spins or orbitals brings, so the crystal may be unstable against one.", "The values with spin–orbit coupling rest on a further run, with no atom moved. All the others leave it out. In our tests on four compounds of Pb, formation energies lay 0.12 eV per atom below measured enthalpies on average without the coupling, and 0.03 below with it.", "The hull is built from a list of measured and predicted phases of these elements, in the same method. Most of those were relaxed by a learned potential and then loosely by DFT, which in a few left the potential's cell as it was.", "In our tests the cohesive energies of 22 transition metals missed by 0.4 eV per atom on average, and a compound carries its elements' errors in proportion.", "Without spin–orbit coupling, which lowers free atoms of Tl, Pb, Bi and Po, the cohesive energy is too high.", "The states at the Fermi level are averaged over about 0.1 eV.", "A label such as Bi1 counts that element's sites, in the structure's order.", "The formation energy is relative to bcc Ba, fcc Ir and rhombohedral Bi.", "Our list of phases has no other structure of this formula, so none was compared."], "values": {"formation_energy_eV_per_atom": -0.4, "energy_above_hull_meV_per_atom": 108, "cohesive_energy_eV_per_atom": 3.89, "band_gap_eV": 0.0, "states_at_fermi_level_per_eV_per_atom": 0.58, "unenhanced_sommerfeld_coefficient_mJ_per_K2_per_mol_of_atoms": 1.36, "density_g_per_cm3": 10.6, "volume_Å3_per_atom": 29.96, "magnetic_order": "none", "formation_energy_with_spin_orbit_eV_per_atom": -0.367, "band_gap_with_spin_orbit_eV": 0.0, "states_at_fermi_level_with_spin_orbit_per_eV_per_atom": 0.63, "dimensions_of_bonding": 3, "is_polar": true, "nearest_neighbours_Å": {"Ir–Bi": 2.65, "Ba–Ir": 3.39}, "neighbours": {"Ba": "2 Ir at 3.39 and 3.96 Å and 12 Bi at 3.40 to 4.14 Å", "Ir": "5 Bi (1 at 2.65, 2 at 2.72 and 2 at 2.75 Å) and 2 Ba at 3.39 and 3.96 Å", "Bi1": "1 Ir at 2.65 Å, 4 Ba (1 at 3.40, 2 at 3.55 and 1 at 3.98 Å) and 4 Bi (2 at 3.47 and 2 at 3.48 Å)", "Bi2": "2 Ir at 2.72 and 2.75 Å (130° apart), 7 Bi at 3.47 to 4.03 Å and 4 Ba at 3.62 to 4.14 Å"}, "lowest_mixture_of_other_formulas": [{"formula": "BaBi2", "space_group": "P2_1/m", "share_of_atoms": 0.6, "formation_energy_eV_per_atom": -0.817, "structure_is_by_analogy": true}, {"formula": "IrBi2", "space_group": "P2_1/c", "share_of_atoms": 0.3, "formation_energy_eV_per_atom": -0.06, "structure_is_from": "the Materials Project"}, {"formula": "Ir", "share_of_atoms": 0.1}], "energy_above_that_mixture_meV_per_atom": 108}, "structure": {"cell": {"a": 7.054, "b": 6.521, "c": 6.513}, "sites": [["Ba", "2a", 0, 0.1473, 0], ["Ir", "2a", 0, 0.5982, 0.2602], ["Bi", "2a", 0, 0.8823, 0.5503], ["Bi", "4b", 0.2457, 0.3334, 0.4541]], "relaxed_in": "r²SCAN+rVV10", "before_relaxation": {"source": "a calculated one from the Alexandria database", "space_group": "Pmn2_1", "cell": {"a": 7.155, "b": 6.621, "c": 6.605}, "sites": [["Ba", "2a", 0, 0.1485, 0], ["Ir", "2a", 0, 0.5966, 0.2604], ["Bi", "2a", 0, 0.8762, 0.5523], ["Bi", "4b", 0.2459, 0.3332, 0.4554]]}}, "notes_on_the_results": {"notes": ["No lower state came from starting with parallel or opposed spins."], "on_the_method": {"known_error": "On compounds with a large volume per atom in our tests, it missed measured formation enthalpies by 0.06 eV per atom and volumes by 1.7% on average. Its competing phases and elements may have used any of our builds. Put on one zero, their energies agreed within 0.13 meV per atom in nine of ten, but about one magnetic run in fifty ended in another state."}}, "run_times": {"relaxation_and_ground_state": ["The learned potential PET-MAD, first guess at the structure, which DFT may not use (10 atoms): 13 s on 4 vCPUs (Intel Xeon).", "r²SCAN+rVV10 single point, 4 runs (10 atoms): from 22 s (120 k-points, light settings) to 33 s (36 k-points, spin-polarised) on 4 vCPUs (Intel Xeon), summing to 1.7 min.", "r²SCAN+rVV10 single point, 8 runs: from 13 s (10 atoms, 120 k-points, spin-polarised, light settings) to 35 s (20 atoms, 4×4×4 k-mesh, spin-polarised, light settings) on 16 vCPUs, summing to 2.7 min.", "r²SCAN+rVV10 relaxation, 2 runs (10 atoms): 15 s (128 k-points, 7 steps) and 15 s (300 k-points, 5 steps) on 16 vCPUs.", "r²SCAN+rVV10 single point with band energies (10 atoms, 150 k-points, bands at 158 k-points): 75 s on 16 vCPUs (Intel Xeon).", "r²SCAN+rVV10 single point with density of states (10 atoms, 64 k-points, 512-point k-mesh for the density of states): 20 s on 16 vCPUs (Intel Xeon).", "r²SCAN+rVV10+SOC single point with density of states (10 atoms, 64 k-points, 512-point k-mesh for the density of states): 46 s on 16 vCPUs (AMD EPYC).", "Together these used 96 vCPU-minutes."]}}